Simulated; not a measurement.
{"reaction": "ScCl2(NHMe) → ScCl2 + NHMe", "what": "Loss of NHMe from dichloro(methylamido)scandium as a radical, in the gas", "ligands": {"NHMe": "methylamido"}, "about": "Each species is calculated as one uncharged molecule in vacuum, in its lowest form found, whatever its form in a real solid, liquid or vapour. Molecules are chosen to fill series, and some have never been made.", "series": ["Loss of NHMe from MCl2(NHMe) as a radical, in the gas", "Loss of X from ScCl2X as a radical, in the gas", "Loss of NHMe from Sc(NHMe)Z2 as a radical, in the gas"], "method": {"program": "The DFT code, in Gaussian basis sets, with all electrons and scalar relativity (X2C).", "structures": "Shapes, conformers and spins were searched with the learned potential OrbMol-v2. The lowest few of each spin were then relaxed in PBE0-D3(BJ), which also gave the harmonic vibrations. That used x2c-TZVPPall on C and H, and the energies' basis on other atoms.", "energies": "Single points on those structures, each with a search for lower electronic states, in x2c-TZVPPall (quadruple zeta from K on) with added diffuse functions, and with no counterpoise correction. Open shells are unrestricted, and so is a singlet where that lowers it. Each species has the spin that is lowest in ωB97M-V, which is the main method. ωB97M(2) is a double hybrid. Its second-order term can fail badly for a partly filled d shell, above all in the first row.", "CCSD(T)": "On restricted Hartree–Fock orbitals, in x2c-TZVPPall, plus MP2's change on going to x2c-QZVPPall with added diffuse functions. Hf to Hg instead have cc-pwCVTZ-PP and cc-pwCVQZ-PP, with core potentials. The valence is correlated, with any shells just under it, and the rest is frozen. It isn't extrapolated to a complete basis.", "thermal_terms": "An ideal gas at 1 bar, of rigid rotors with PBE0-D3(BJ)'s unscaled harmonic vibrations. The entropy of modes under about 100 cm⁻¹ is damped by Grimme's formula. Only one conformer counts, so entropies and free energies of floppy molecules are rough. All the methods share these terms, and the spin–orbit shift.", "charges_and_bond_orders": "Intrinsic charges and spin populations come from the DFT code's own form of intrinsic atomic orbitals, and bond orders are Wiberg–Mayer indices in similar orbitals.", "spin_orbit_coupling": "Only degenerate radicals' first-order lowering is counted, from their PBE0 orbitals, or for a free atom from the DFT code's built-in PBE atom."}, "check_against_measurements": "This reaction counts as unchecked, as the check had too few cases like it. On 30 measured transition metals' bond enthalpies (nearly all to F, Cl or methyl, and none of them to Zr or Hf), ωB97M-V is off by a mean of 18 kJ/mol (4.8%), and passes the marks that were set beforehand.", "check_of_the_search": "Of 139 random reactions that were searched again, with 2.5 times the effort and other random starts, 0 of 263 species and 2 of 32 saddles came out over 4 kJ/mol lower. The largest fall in a barrier was 41 kJ/mol (13%). The reaction enthalpies moved by a mean of 0.1 kJ/mol (0.04%). That leaves out 1 whose repeat hadn't ended.", "products_less_reactants": {"enthalpy_at_298_K_kJ_per_mol": {"ωB97M-V": 387.7, "PBE0-D3(BJ)": 383.7, "r²SCAN-D4": 382.5, "ωB97M(2)": 398.3, "CCSD(T)": 406.5}, "agreement": "The 5 values agree on its sign. They span 24 kJ/mol, or 6% of ωB97M-V's.", "its_parts_kJ_per_mol": {"ωB97M-V electronic energy": 399.1, "spin–orbit shift": 0.0, "PBE0-D3(BJ) zero-point energy": -12.9, "heating to 298 K": 1.4}, "PBE0-D3(BJ)_entropy_at_298_K_J_per_mol_K": 165, "ωB97M-V_Gibbs_energy_at_1_bar_kJ_per_mol": {"298 K": 339, "500 K": 304, "700 K": 270}, "D3(BJ)_dispersion's_part_of_PBE0's_value_kJ_per_mol": 8.4}, "the_broken_bond_in_PBE0-D3(BJ)": {"ligand": "NHMe", "distances_Å": {"Sc–N": 1.935}, "bond_order": 1.1, "relaxed_force_constant_N_per_m": 314, "ligand's_intrinsic_charge_e": -0.32, "ligand's_Bader_charge_e": -0.55, "electronic_energy_to_part_the_unrelaxed_fragments_kJ_per_mol": 399, "their_relaxation_afterwards_kJ_per_mol": {"the rest": -1, "the ligand": -3}}, "ceilings_on_the_rate": {"method": "A rough ceiling, as no path was searched: the equilibrium constant, times the rate at which the two products would rejoin if every collision of hard spheres 5 Å across did so, and at most kT/h. A barrier to rejoining, a change of spin or the need to line up makes the real rate lower, perhaps by powers of ten. It's the forward rate alone, in the high-pressure limit, so a small molecule at a reactor's pressure can be far slower, and a surface far faster. The rates aren't checked against measurements, and an error of 10 kJ/mol changes one 8-fold at 300 °C. The methods share their entropies, whose error can be tenfold too, and isn't in the spread.", "200 °C": {"log10_of_the_rate_per_s": {"ωB97M-V": -24.2, "PBE0-D3(BJ)": -23.7, "r²SCAN-D4": -23.6, "ωB97M(2)": -25.3, "CCSD(T)": -26.2}, "spread_across_methods_in_powers_of_ten": 2.6, "in_ωB97M-V": {"set_by": "the products' parting", "ΔH_kJ_per_mol": 386, "log10_of_the_prefactor_of_exp(−ΔH/RT)_per_s": 18.5}}, "300 °C": {"log10_of_the_rate_per_s": {"ωB97M-V": -16.7, "PBE0-D3(BJ)": -16.3, "r²SCAN-D4": -16.2, "ωB97M(2)": -17.6, "CCSD(T)": -18.4}, "spread_across_methods_in_powers_of_ten": 2.2, "in_ωB97M-V": {"set_by": "the products' parting", "ΔH_kJ_per_mol": 385, "log10_of_the_prefactor_of_exp(−ΔH/RT)_per_s": 18.4}}, "400 °C": {"log10_of_the_rate_per_s": {"ωB97M-V": -11.5, "PBE0-D3(BJ)": -11.1, "r²SCAN-D4": -11.1, "ωB97M(2)": -12.3, "CCSD(T)": -12.9}, "spread_across_methods_in_powers_of_ten": 1.9, "in_ωB97M-V": {"set_by": "the products' parting", "ΔH_kJ_per_mol": 384, "log10_of_the_prefactor_of_exp(−ΔH/RT)_per_s": 18.3}}}, "species": [{"species": "ScCl2(NHMe)", "name": "dichloro(methylamido)scandium", "formula": "CH4Cl2NSc", "spin": "singlet", "starts_relaxed": {"by the learned potential": 24, "by DFT, until clearly higher": 1}, "in_PBE0-D3(BJ)": {"bonds_to_the_centre": [{"ligand": "Cl", "count": 2, "distances_Å": {"Sc–Cl": 2.306}, "bond_order": 0.85, "relaxed_force_constant_N_per_m": 196, "ligand's_intrinsic_charge_e": -0.5}, {"ligand": "NHMe", "count": 1, "distances_Å": {"Sc–N": 1.935}, "bond_order": 1.1, "relaxed_force_constant_N_per_m": 314, "ligand's_intrinsic_charge_e": -0.32}], "angles_degrees": {"Cl–Sc–Cl": [128], "Cl–Sc–N": [115, 116]}, "centre's_charge_e": {"intrinsic": 1.33, "Bader": 1.99}, "dipole_moment_D": 3.06, "highest_filled_level_eV": -7.4, "orbital_gap_eV": 5.12, "zero_point_energy_kJ_per_mol": 146.6, "entropy_at_298_K_J_per_mol_K": 380, "strongest_harmonic_infrared_bands_[cm⁻¹,km/mol]": [[471, 188], [558, 98], [605, 134], [1121, 110], [3013, 71]], "atoms_Å": "Sc 0.000 0.000 0.000; Cl -1.804 -1.396 0.342; Cl 0.382 2.090 0.899; C 2.607 -0.100 -1.653; N 1.355 -0.677 -1.204; H 2.748 0.884 -1.199; H 2.633 0.036 -2.740; H 3.468 -0.716 -1.372; H 1.210 -1.594 -1.615"}}, {"species": "ScCl2", "name": "scandium dichloride", "formula": "Cl2Sc", "spin": "doublet", "⟨S²⟩_in_ωB97M-V": 0.751, "starts_relaxed": {"by the learned potential": 8, "by DFT, until clearly higher": 3}, "in_PBE0-D3(BJ)": {"bonds_to_the_centre": [{"ligand": "Cl", "count": 2, "distances_Å": {"Sc–Cl": 2.284}, "bond_order": 0.89, "relaxed_force_constant_N_per_m": 189, "ligand's_intrinsic_charge_e": -0.49}], "angles_degrees": {"Cl–Sc–Cl": [135]}, "centre's_charge_e": {"intrinsic": 0.98, "Bader": 1.46}, "centre's_intrinsic_spin_population": 1.03, "dipole_moment_D": 3.52, "highest_filled_level_eV": -5.46, "orbital_gap_eV": 2.85, "zero_point_energy_kJ_per_mol": 5.2, "entropy_at_298_K_J_per_mol_K": 300, "strongest_harmonic_infrared_bands_[cm⁻¹,km/mol]": [[350, 75], [462, 177]], "atoms_Å": "Sc 0.000 0.000 0.000; Cl 2.242 -0.283 -0.335; Cl -1.872 -0.150 -1.300"}}, {"species": "NHMe", "name": "methylaminyl radical", "formula": "CH4N", "smiles": "C[NH]", "spin": "doublet", "⟨S²⟩_in_ωB97M-V": 0.754}], "run_times": ["search over shapes, conformers and spins, with the learned potential OrbMol-v2, 3 runs (3 to 9 atoms): 13 to 44 s each on 4 vCPUs (AMD EPYC).", "PBE0-D3(BJ) relaxations and vibrations, in the DFT code, 3 runs (3 to 9 atoms): 23 to 293 s each on 4 vCPUs (AMD EPYC).", "single points in four functionals, with PBE0's charges and bond orders, in the DFT code, 3 runs (3 to 9 atoms): 20 to 137 s each on 4 vCPUs (AMD EPYC).", "CCSD(T) in a triple-zeta basis, and MP2 in a quadruple-zeta one, in the DFT code (9 atoms): 42 s on 16 vCPUs (AMD EPYC).", "CCSD(T) in a triple-zeta basis, and MP2 in a quadruple-zeta one, in the DFT code, 2 runs (3 to 6 atoms): 11 to 61 s each on 4 vCPUs (AMD EPYC).", "PBE0-D3(BJ) single points of the two unrelaxed fragments, in the DFT code (3 atoms): 10 s on 4 vCPUs (AMD EPYC)."]}